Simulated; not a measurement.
{"formula": "BaNiAl6", "space_group": "P4/mmm", "property": "plasma frequency and Fermi velocity", "method": {"name": "r²SCAN", "program": "The DFT code and BoltzTraP2 26.3.1", "known_error": "In our tests on 28 metals, its plasma frequencies missed the measured ones by 13% in the median and were mostly too high, most of all in the magnets Fe and FeSn, at 1.7 and 2.6 times the measured."}, "notes": ["BoltzTraP2 interpolated the bands from 135 irreducible k-points. The sums over the Fermi surface are at 300 K, without spin–orbit coupling. The plasma frequency is Drude's, unscreened. All electrons are taken to have one mean free path λ, which isn't calculated. Correlations that make electrons heavier are left out."], "values": {"plasma_frequency_eV": 4.54, "rms_fermi_velocity_1e5_m_per_s": 7.77, "resistivity_times_mean_free_path_1e-16_ohm_m2": 19.1, "lowest_plasma_frequency_eV": 3.37, "highest_plasma_frequency_eV": 5.03, "resistivity_times_mean_free_path_along_best_axis_1e-16_ohm_m2": 15.9, "resistivity_times_mean_free_path_along_worst_axis_1e-16_ohm_m2": 31.9}, "structure": {"cell": {"a": 4.326, "c": 8.47}, "sites": [["Ba", "1a", 0, 0, 0], ["Ni", "1b", 0, 0, 0.5], ["Al", "2h", 0.5, 0.5, 0.1579], ["Al", "4i", 0, 0.5, 0.3454]], "relaxed_in": "r²SCAN", "starting_structure": "a calculated one from the Alexandria database"}, "ground_state": {"method": "r²SCAN", "program": "dft", "energy_above_hull_meV_per_atom": 68, "magnetic_order": "none"}, "notes_on_the_results": {"notes": ["The plasma frequency is 5.03 eV in the ab plane and 3.37 along c, with a root mean square of 4.54. On their own k-mesh, these sums have 0.26 states per eV and atom at the Fermi level.", "The resistivity times λ is 15.9 × 10⁻¹⁶ Ω m² in the ab plane and 31.9 along c, with a harmonic mean of 19.1."]}, "run_times": {"this_property": ["r²SCAN single point with band energies, 2 runs (8 atoms, 294 k-points): 13 s (bands at 60 k-points) and 14 s (bands at 135 k-points) on 4 vCPUs (AMD EPYC).", "r²SCAN single point with band energies (8 atoms, 294 k-points, bands at 320 k-points): 8 s on 16 vCPUs (AMD EPYC).", "BoltzTraP2, band interpolation and Boltzmann transport, 2 runs (8 atoms, 4 bands): 6 s (60 irreducible k-points) and 6 s (135 irreducible k-points) on 4 vCPUs (AMD EPYC).", "Together these used 4.7 vCPU-minutes."]}}